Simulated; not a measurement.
{"formula": "Ca6P3N", "space_group": "R-3", "property": "band gap under pressure", "method": {"name": "r²SCAN+rVV10, from cells of slightly less and more volume with the shape and atoms relaxed, at 0 K", "program": "dft", "known_error": "In our tests of r²SCAN on nine mostly stiff crystals without moments, the gap's dE/d ln V was on average 1.0 eV from the measured one and its dE/dP 7 meV per GPa, though a soft crystal's error per GPa can be many times that."}, "notes": ["The remaining notes are on the crystal's structure and ground state.", "The gap in r²SCAN+rVV10 is typically 20 to 30% too narrow, by our tests."], "caution": "Some of these results are doubtful; see the notes after them.", "values": {"gap_slope_with_pressure_meV_per_GPa": null, "gap_slope_with_log_volume_eV": null, "least_direct_gap_slope_with_log_volume_eV": null, "hydrostatic_bulk_modulus_GPa": 40.2}, "structure": {"cell": {"a": 11.776, "c": 12.91}, "sites": [["Ca", "18f", 0.0298, 0.1842, 0.3942], ["Ca", "18f", 0.0313, 0.1975, 0.9016], ["P", "18f", 0.0462, 0.2708, 0.6912], ["N", "3a", 0, 0, 0], ["N", "3b", 0, 0, 0.5]], "relaxed_in": "r²SCAN+rVV10", "starting_structure": "a calculated one from the Alexandria database"}, "ground_state": {"method": "r²SCAN+rVV10", "program": "dft", "energy_above_hull_meV_per_atom": 72, "band_gap_eV": 1.67, "magnetic_order": "none"}, "notes_on_the_results": {"notes": ["With 2% less and more volume (steps of 0.02 in ln V), and the shape and atoms relaxed, the pressure changes by +0.79 and −0.82 GPa, which is a bulk modulus of 40.2 GPa. Each 1% of volume changes a by 0.05% and c by 0.91%.", "The r²SCAN+rVV10 gap changes by −27 meV when squeezed and by +16 meV when stretched. Those make no single slope. The squeezed side alone gives a dE/d ln V of 1.33 eV and the stretched side 0.80, and neither counts as a result.", "The least direct gap changes by −39 meV when squeezed and by +13 meV when stretched. Those make no single slope. The squeezed side alone gives a dE/d ln V of 1.95 eV and the stretched side 0.63, and neither counts as a result."]}, "run_times": {"this_property": ["r²SCAN+rVV10 relaxation in a fixed cell, 7 runs (20 atoms, 81 k-points): from 14 s (3 steps) to 21 s (4 steps) on 16 vCPUs (AMD EPYC), summing to 1.9 min.", "r²SCAN+rVV10 single point with band energies, 3 runs (20 atoms, 3×3×3 k-mesh, bands at 29 k-points): 7 to 11 s each on 16 vCPUs (AMD EPYC), summing to 29 s.", "Together these used 39 vCPU-minutes."]}}